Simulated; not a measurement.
{"formula": "Mg3Zr12Zn", "space_group": "P4/mmm", "property": "Bader charges", "method": {"name": "r²SCAN, with Bader's analysis of the density", "program": "our DFT code", "known_error": "In our tests on over 100 crystals, our DFT code's and VASP's mean charges of an element differed by 0.01 e in the median, and by about 0.3 e at most, in perchlorates, where our DFT code's match a calculation with all the electrons."}, "notes": ["Sites are numbered by element in the order of the structure's list, and are given only where an element's atoms differ by 0.05 e or more.", "A Bader charge is not an oxidation state: in a salt it's usually smaller, and in an alloy it also counts how the atoms share the space.", "Our own script averages the atoms' charges, and gives any maximum of the density on a bond between two like atoms of a non-metal or metalloid to those atoms.", "Electrons between the atoms, as in an electride, count as an atom's unless the density has a maximum there."], "values": {"mean_charges_e": {"Mg": 1.42, "Zr": -0.24, "Zn": -1.35}, "charges_of_unlike_sites_e": {"Zr1": -0.49, "Zr2": 0.31, "Zr3": -0.45, "Zr4": -0.47, "Zr5": 0.02}, "mean_basin_volumes_Å3": {"Mg": 6.6, "Zr": 25.7, "Zn": 23.2}}, "structure": {"cell": {"a": 4.447, "c": 17.773}, "sites": [["Mg", "1a", 0, 0, 0], ["Mg", "2g", 0, 0, 0.2537], ["Zr", "1c", 0.5, 0.5, 0], ["Zr", "1d", 0.5, 0.5, 0.5], ["Zr", "2h", 0.5, 0.5, 0.2547], ["Zr", "4i", 0, 0.5, 0.1268], ["Zr", "4i", 0, 0.5, 0.381], ["Zn", "1b", 0, 0, 0.5]], "relaxed_in": "r²SCAN", "starting_structure": "a calculated one from the Alexandria database"}, "ground_state": {"method": "r²SCAN", "program": "our DFT code", "energy_above_hull_meV_per_atom": 55, "magnetic_order": "none"}, "run_times": {"this_property": ["Our DFT code, r²SCAN single point with Bader charges (16 atoms, 676 k-points): 22 s on 16 vCPUs (AMD EPYC)."]}}